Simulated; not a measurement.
{"formula": "InAlSb2", "space_group": "R3m", "property": "piezoelectric response", "method": {"name": "r²SCAN+rVV10, from the Berry phases and stresses of strained cells, the Born charges and the vibrations at Γ, at 0 K, with the response to a field in r²SCAN", "program": "dft", "known_error": "In our tests of r²SCAN on three crystals like wurtzite, d₃₃ was 2 to 20% from the measured one, and a soft crystal's coefficients, or those whose electrons' and atoms' parts largely cancel, can be much further off."}, "notes": ["The coefficients are the independent ones of one domain, in Voigt's notation, with x along a and y in the plane of a and b. e is for a held strain, and d for a free crystal.", "The values leave out spin–orbit coupling.", "The remaining notes are on the crystal's structure and ground state.", "Without spin–orbit coupling, a narrow gap in r²SCAN+rVV10 of a compound of Sb, Te, Hg or Tl can be too wide as well as too narrow.", "With spin–orbit coupling a gap in r²SCAN+rVV10 is usually too narrow, so it needn't be nearer the real one than the gap without."], "caution": "Some of these results are doubtful; see the notes after them.", "values": {"largest_longitudinal_e_C_per_m2": 0.12, "largest_longitudinal_d_pC_per_N": 1.7, "largest_shear_d_pC_per_N": 3.0, "size_of_hydrostatic_d_pC_per_N": 0.1, "largest_longitudinal_g_mV_m_per_N": 13.8, "largest_thickness_coupling_k2_percent": 0.1, "largest_shear_thickness_coupling_k2_percent": 0.3, "largest_clamped_film_e31f_C_per_m2": 0.1, "largest_harvesting_figure_GPa": 0.1, "e_C_per_m2": {"e15": 0.07, "e22": 0.08, "e31": 0.04, "e33": -0.08}, "d_pC_per_N": {"d15": 2.2, "d22": 1.0, "d31": 0.6, "d33": -1.1}, "elastic_constants_GPa": {"C11": 91.5, "C12": 33.3, "C13": 28.3, "C33": 98.5, "C44": 23.5, "C14": -7.7}}, "structure": {"cell": {"a": 4.48, "c": 21.959}, "sites": [["In", "3a", 0, 0, 0], ["Al", "3a", 0, 0, 0.4989], ["Sb", "3a", 0, 0, 0.1285], ["Sb", "3a", 0, 0, 0.6199]], "relaxed_in": "r²SCAN+rVV10", "starting_structure": "a calculated one from the Alexandria database"}, "ground_state": {"method": "r²SCAN+rVV10", "program": "dft", "energy_above_hull_meV_per_atom": 15, "magnetic_order": "none"}, "notes_on_the_results": {"notes": ["The longitudinal e is largest in size along (x, y, z) = (0.00, 0.93, 0.36), at +0.12 C/m². Of that, +0.73 comes from the electrons with the atoms held, and −0.61 from the atoms' shifts.", "A plate's most nearly longitudinal thickness vibration has a coupling k² of up to 0.1%, with the plate's normal along (x, y, z) = (0.00, 0.93, 0.36). Along it, the static permittivity with the cell held is 13.7, and the stiffness against stretching is 97 GPa. A shear thickness vibration's k² is up to 0.3%, with the normal along a. Its motion is along (x, y, z) = (0.00, 0.82, −0.58), with an e of 0.10 C/m² in size and a stiffness at zero field of 34.5 GPa. The static permittivity along that normal is 13.7.", "In a film that its substrate holds in the plane, the transverse coefficient e₃₁,f, which is the charge on its faces for a stretch in the plane, is up to 0.10 C/m² in size, with the film's normal along (x, y, z) = (0.00, −0.81, 0.59). With that normal, e₃₁,f is −0.10 C/m² for a stretch along (x, y, z) = (0.00, 0.59, 0.81), against +0.08 for one across that. Of the −0.10, −0.64 comes from the electrons with the atoms held, and +0.54 from the atoms' shifts. The harvesting figure e₃₁,f²/ε is up to 0.1 GPa, with the normal along (x, y, z) = (0.00, −0.81, 0.59), where the film's relative permittivity is 13.7.", "In size, the largest longitudinal d is 1.7 pC/N, along (x, y, z) = (0.00, 0.93, 0.38). The largest voltage coefficient g of a plate with electrodes on its faces, which is d over the free crystal's permittivity, both along its normal, is 13.8 mV m/N, along (x, y, z) = (0.00, 0.93, 0.38). The largest shear coefficient of any cut is 3.0 pC/N in size, with the field along a, and the shear in a plane that contains the field. The hydrostatic coefficient, which is the polarisation that an equal pressure on all sides gives, is 0.1 pC/N in size. For a field along the polar axis, in whichever sense gives the larger result, the least of the three principal strain coefficients is −0.6 pC/N. That is no further from zero than its error of 0.8 pC/N, so its sign isn't settled.", "The electrons' and the atoms' parts largely cancel, so e and the figures that follow from it are rough.", "The remaining notes are on the crystal's structure and ground state.", "The crystal lies 15 meV per atom above another structure of this formula, one from Alexandria in space group I-42d."]}, "run_times": {"this_property": ["r²SCAN+rVV10 finite-difference Γ-point phonons with their ground state (4 atoms, 196 k-points): 18 s on 16 vCPUs (AMD EPYC).", "r²SCAN DFPT permittivity and Born charges with their ground state (4 atoms, 196 k-points, 9×9×9 k-mesh for the density and further k-points of its own for the field's response): 1.9 min on 4 vCPUs (AMD EPYC).", "r²SCAN+rVV10 single point with Berry-phase polarisation (4 atoms, 10×10×10 k-mesh): 38 s on 4 vCPUs (AMD EPYC).", "r²SCAN+rVV10 single point with Berry-phase polarisation, 4 runs (4 atoms, 10×10×10 k-mesh): 20 to 27 s each on 16 vCPUs (AMD EPYC), summing to 96 s.", "Together these used 41 vCPU-minutes."]}}